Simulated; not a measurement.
{"material": "amorphous Hf₇₁La₂₃Al₆ oxynitride with 36% N", "nominal_atomic_percent": {"Al": 2.33, "Hf": 27.6, "La": 8.94, "N": 22.0, "O": 39.12}, "how_its_cells_were_made": "The learned potential PET-MAD-S 1.6 cooled 6 melts of about 100 atoms (starting temperature 4400 to 4500 K) at 96 to 290 K/ps, with its pressure corrected to DFT's, to 45% of their starting temperature, and then to 300 K in a few ps. VASP, in r²SCAN+rVV10 without spin, then relaxed each glass's atoms and volume at 0 K. Springs kept the hot anions from pairing. So fast a quench leaves more disorder than a real glass has, and the composition may really crystallise or unmix.", "cell": "Number 2 of 6. One cell's values scatter about the glass's.", "atoms_in_the_cell": {"Al": 2, "Hf": 29, "La": 9, "N": 23, "O": 40}, "structure": {"method": "A learned potential's quench, last relaxed in r²SCAN+rVV10 by our DFT code.", "cubic_cell_side_angstrom": 11.298, "positions_angstrom": {"Al": [[8.06, 0.41, 0.85], [10.26, 0.05, 2.46]], "Hf": [[10.72, 1.62, 10.67], [7.09, 10.92, 3.71], [6.03, 5.05, 1.65], [5.46, 4.65, 4.84], [5.05, 3.27, 8.11], [0.11, 2.94, 3.72], [0.79, 8.31, 2.95], [5.04, 8.81, 8.64], [7.7, 2.63, 5.8], [7.18, 6.84, 10.31], [2.59, 2.53, 5.83], [6.81, 6.49, 7.07], [9.56, 8.97, 4.92], [5.65, 10.21, 0.36], [2.52, 5.18, 3.72], [10.8, 2.19, 7.17], [1.37, 7.61, 8.98], [4.92, 0.24, 5.9], [11.12, 10.23, 8.13], [9.15, 7.96, 7.98], [3.58, 6.15, 6.8], [1.65, 6.31, 0.72], [0.82, 11.22, 5.12], [8.35, 2.97, 2.9], [1.59, 8.4, 5.98], [4.21, 6.0, 10.24], [8.39, 4.01, 8.86], [5.96, 2.09, 11.04], [2.51, 9.63, 11.17]], "La": [[2.84, 2.82, 0.97], [4.43, 7.93, 3.68], [10.63, 5.66, 6.07], [7.68, 11.16, 8.18], [10.22, 9.07, 0.07], [9.71, 5.19, 0.66], [1.25, 4.27, 9.11], [3.06, 11.22, 2.68], [2.6, 0.83, 8.98]], "N": [[1.58, 2.58, 7.66], [0.55, 1.89, 5.45], [4.25, 1.83, 7.02], [10.31, 10.51, 5.99], [10.93, 0.88, 8.81], [2.89, 7.49, 10.55], [5.43, 6.7, 8.63], [6.89, 0.69, 5.7], [7.12, 10.37, 1.71], [6.63, 3.13, 4.04], [1.02, 9.52, 9.71], [9.46, 3.17, 4.78], [8.43, 6.14, 8.57], [11.19, 8.07, 7.47], [3.6, 4.36, 5.59], [1.93, 9.54, 4.22], [6.72, 4.27, 6.87], [2.65, 6.92, 5.08], [9.34, 9.65, 9.08], [5.39, 6.62, 5.63], [4.65, 5.46, 3.11], [5.61, 6.45, 0.32], [9.88, 0.17, 0.65]], "O": [[2.99, 0.68, 4.98], [1.14, 9.41, 1.33], [5.1, 3.59, 0.78], [4.88, 0.81, 0.87], [4.1, 10.16, 9.91], [5.22, 10.38, 7.43], [9.76, 3.3, 10.26], [8.68, 2.12, 7.59], [7.03, 0.31, 10.55], [5.08, 10.53, 4.03], [6.32, 8.85, 10.24], [8.77, 0.8, 3.14], [7.99, 4.88, 2.2], [1.5, 4.69, 1.89], [3.08, 8.14, 7.63], [1.54, 6.01, 7.52], [2.33, 2.96, 3.55], [10.36, 4.1, 7.78], [1.6, 10.46, 6.91], [4.07, 9.43, 1.42], [0.45, 0.76, 3.09], [10.33, 9.62, 3.06], [6.71, 2.75, 9.21], [0.65, 4.76, 4.48], [8.79, 7.32, 6.01], [10.27, 3.14, 2.02], [2.73, 4.82, 11.01], [3.73, 4.75, 8.49], [0.36, 6.39, 10.3], [7.63, 4.83, 10.65], [7.56, 2.12, 1.09], [7.12, 8.55, 7.67], [4.24, 2.34, 9.83], [1.18, 2.47, 10.7], [8.72, 7.33, 0.1], [11.17, 7.0, 1.57], [2.41, 7.08, 2.46], [7.7, 9.25, 4.37], [11.2, 7.69, 4.72], [2.36, 0.31, 0.28]]}}, "density": {"method": "The volume that VASP's r²SCAN+rVV10 gave after the learned potential's quench.", "known_error": "It was 4% from the measured density (root mean square) in 45 oxide glasses and dense films.", "g_per_cm3": 8.57}, "thermal_conductivity": {"method": "Calculated by the harmonic theory of Allen and Feldman, in r²SCAN+rVV10 without spin, by our plane-wave PAW DFT code. That relaxed the cell's atoms again at its volume, to 0.003 eV/Å, and found its force constants by perturbation theory, at 500 eV and Γ. They were interpolated to 4×4×4 wavevectors, with the long-ranged forces of the Born charges. A mode's diffusivity sums its couplings to the others by the heat flux, and we gave that sum's delta function a Gaussian's standard deviation of 1 meV, which is four spacings of the lower half of the modes. The modes have Bose–Einstein statistics, and the structure is frozen at every temperature. Anharmonicity, the long free paths of sound waves, any electrons' heat and a film's interfaces are left out.", "known_error": "It usually reads low, and it failed its check on films. For about 55 bulk oxide glasses at room temperature, it gave a median 0.8 of the measured value, and 0.65 to 1.1 for eight in ten. About a quarter of those were measured as diffusivities, which we multiplied by our own heat capacities. For 19 oxide and nitride films the median was 0.8 too, but that range was 0.5 to 1.6, and it predicted the changes between one laboratory's films no better than assuming none. In–Zn and In–Ga–Zn oxides read 0.45 to 0.75, and no oxide of Hf or Zr could be checked. Other temperatures are nearly unchecked, and the cold values can be much lower still, as Si₃N₄'s was at 100 K.", "at_300_k_w_per_m_k": 0.752, "along_x_y_and_z_at_300_k_w_per_m_k": [0.724, 0.734, 0.8], "by_temperature_w_per_m_k": {"100 K": 0.391, "150 K": 0.523, "200 K": 0.625, "250 K": 0.699, "300 K": 0.752, "400 K": 0.819, "500 K": 0.856, "600 K": 0.879}}, "dielectric_response": {"method": "Perturbation theory in r²SCAN+rVV10 by our DFT code, on a shifted 2×2×2 mesh, with the ions' part from the harmonic modes at Γ. One soft mode can dominate that part in a cell.", "known_error": "These weren't themselves checked against measurements. In 356 oxide cells both constants were a median 2% above those of a method in VASP, whose static constant erred by about 25% against measured oxides. That one was 1.6 to 1.8 times too high for five of nine films with much La or Zr, and only 0.4 to 0.6 of the four highest measured constants, those of Nb₂O₅, SrTa₂O₆, LaLuO₃ and a bismuth borate.", "electronic_dielectric_constant": 5.26, "static_dielectric_constant": 23.7, "mean_born_charges_e": {"Al": 2.8, "Hf": 4.68, "La": 4.33, "N": -3.22, "O": -2.65}}, "notes_on_the_results": {"remarks": ["1 of the 6 melts showed Bragg peaks at first, and ended amorphous only when cooled again, faster."]}, "run_times": ["r²SCAN+rVV10 relaxation, perturbation theory with a field and Allen–Feldman sums in our DFT code (103 atoms): 1,174 s on 16 vCPUs (AMD EPYC)."]}